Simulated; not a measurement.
{"material": "amorphous Si₆₀Ca₄₀ oxynitride with 19% N", "family": "silicate glasses and oxynitrides", "design": {"base": "Si", "second": "Ca", "second_percent": 40, "third": null, "third_percent": 0, "fourth": null, "fourth_percent": 0, "nitrogen": 19}, "nominal_atomic_percent": {"Ca": 16.25, "N": 11.28, "O": 48.09, "Si": 24.38}, "method": "One cell of this glass, which learned potentials quenched from the melt and DFT then relaxed. One cell's values scatter about the glass's. Springs kept the hot anions from pairing. So fast a quench leaves more disorder than a real glass has, and the composition may really crystallise or unmix. VASP then calculated the cells in r²SCAN+rVV10 at one k-point, without spin. A cell counts as relaxed if no force is over 0.15 eV/Å. A learned potential proposes how the ions follow a strain or a field, and directions in which it slides are pinned. That can leave one cell's modulus a fifth too high. The moduli are Voigt's averages, an upper bound. Neighbours are counted within 1.32 times the cation's usual distance to its three nearest anions, and their means are over the cations. The mean bond length averages each kind of bond's median. The formation energy is from the elements' crystals and molecules, whose runs had their own cutoff and k-meshes, with no correction. The electrons' responses are plain r²SCAN's. The spectrum is of independent electrons on a finer mesh, with the empty bands raised by HSE06's shift. Tauc's line is fitted where α is 30,000 to 200,000 per cm, and no gap is given where it ends well below the cells' lowest transitions. The index is at 633 nm, from ε∞ in a finite field, with that spectrum's dispersion.", "check_against_measurements": {"summary": "Against measurements on dense films and bulk glasses of oxides and oxynitrides, this method's mean error, and its root-mean-square error in a change, were: density 1% low and 5% (45 cases); Young's modulus 18% low and 21% (29 cases); index 1% high and 3% (34 cases); dielectric constant κ 3% low and 37% (76 cases); Tauc gap 13% low and 23% (31 cases, and 1 with no value). Over amorphous materials of all sorts, they were 1% high and 2% for 50 bond lengths, and 1% high and 13% for 53 coordination numbers. No formation energy or thermal conductivity was compared.", "properties": {"density": {"bar": "met", "least_change_taken_as_resolved": "12%"}, "Young's modulus": {"bar": "missed, with an error in a change of 21% (23% among films), against a bar of 11% and 64% for predicting no change", "least_change_taken_as_resolved": "26%"}, "refractive index": {"bar": "missed, with an error in a change of 4.1% among films, against a bar of 3.5% and 19% for predicting no change", "least_change_taken_as_resolved": "7%"}, "dielectric constant κ": {"bar": "missed, with an error in a change of 37% (45% among films), against a bar of 15% and 90% for predicting no change", "least_change_taken_as_resolved": "57%"}, "Tauc gap": {"bar": "missed, with an error in a change of 23%, against a bar of 9% and 39% for predicting no change", "least_change_taken_as_resolved": "26%"}, "mean bond length": {"bar": "missed, with an error in a change of 2.7% among films, against a bar of 2% and 22% for predicting no change", "least_change_taken_as_resolved": "4%"}, "mean coordination number": {"bar": "missed, with an error in a change of 13% (15% among films), against a bar of 10% and 69% for predicting no change", "least_change_taken_as_resolved": "17%"}}}, "atoms_in_the_cell": {"Ca": 16, "N": 10, "O": 47, "Si": 23}, "density_g_per_cm3": 2.884, "youngs_modulus_gpa": 88.222, "mean_coordination": 5.103, "mean_bond_length_angstrom": 2.083, "formation_energy_ev_per_atom": -2.819, "static_dielectric_constant": 9.2, "refractive_index": 1.712, "tauc_gap_ev": 5.72, "bulk_modulus_gpa": 67.018, "shear_modulus_gpa": 34.446, "electronic_dielectric_constant": 2.873, "hse06_gap_between_levels_at_gamma_ev": 4.696, "failures": [], "structure_from_the_learned_potential": {"cubic_cell_side_angstrom": 10.838, "positions_angstrom": {"Ca": [[9.413, 7.556, 5.938], [4.566, 6.69, 9.79], [10.073, 1.601, 1.508], [7.93, 4.182, 1.066], [7.17, 1.544, 6.591], [3.046, 1.057, 7.087], [1.61, 1.87, 3.5], [1.288, 2.765, 9.343], [9.042, 0.143, 4.336], [6.856, 5.522, 5.014], [5.775, 2.575, 3.103], [3.01, 4.134, 0.928], [0.179, 6.158, 3.426], [5.573, 2.918, 9.622], [3.068, 7.891, 2.332], [0.887, 6.461, 8.375]], "N": [[10.1, 5.591, 1.287], [9.998, 2.989, 7.919], [9.222, 5.781, 7.926], [4.856, 4.772, 3.615], [0.848, 0.732, 8.042], [7.955, 8.987, 8.6], [8.47, 3.97, 5.783], [0.309, 5.022, 6.189], [7.558, 3.929, 9.245], [7.989, 1.279, 9.059]], "O": [[5.354, 8.598, 7.941], [5.659, 4.11, 1.112], [7.12, 8.703, 3.424], [8.692, 6.643, 3.916], [1.339, 9.524, 9.931], [10.607, 8.352, 7.675], [0.791, 8.115, 2.329], [6.181, 0.047, 2.554], [3.098, 10.754, 0.623], [6.56, 10.509, 5.257], [8.081, 6.153, 10.521], [7.477, 1.885, 4.447], [7.204, 7.557, 6.256], [2.386, 3.816, 4.692], [9.378, 0.739, 6.391], [6.618, 6.505, 8.56], [7.759, 1.764, 1.391], [9.872, 2.518, 3.635], [0.771, 2.222, 5.877], [0.198, 0.018, 2.866], [5.405, 1.156, 0.384], [9.784, 3.284, 10.603], [3.554, 10.108, 8.838], [4.885, 2.667, 7.277], [8.686, 7.888, 1.523], [4.132, 5.115, 6.112], [3.354, 2.347, 10.315], [2.416, 3.532, 7.31], [10.269, 8.971, 4.463], [10.129, 7.6, 10.102], [4.555, 9.34, 3.896], [4.118, 6.11, 1.288], [2.972, 7.529, 8.166], [4.245, 4.692, 8.831], [3.438, 9.558, 6.345], [7.64, 4.082, 3.255], [0.903, 3.433, 1.558], [3.539, 8.318, 0.073], [3.26, 0.776, 4.833], [0.539, 1.09, 10.66], [9.78, 10.114, 9.626], [3.546, 2.1, 2.094], [2.568, 6.29, 3.978], [6.597, 6.42, 2.271], [2.06, 9.391, 4.052], [7.392, 10.262, 0.128], [1.17, 4.854, 10.219]], "Si": [[6.821, 7.947, 7.74], [3.762, 8.836, 7.762], [3.779, 1.363, 0.692], [9.637, 4.466, 6.899], [8.093, 10.521, 9.497], [0.49, 0.007, 9.512], [5.316, 5.38, 2.104], [6.121, 9.879, 3.889], [4.028, 4.06, 7.379], [8.8, 2.795, 9.184], [8.511, 3.155, 4.28], [7.822, 7.394, 2.804], [9.347, 6.836, 0.475], [3.498, 5.108, 4.531], [9.628, 8.569, 8.879], [10.569, 1.551, 7.056], [7.93, 5.542, 8.968], [0.085, 4.38, 0.509], [0.536, 9.331, 3.356], [3.336, 10.026, 4.774], [1.367, 3.766, 5.999], [2.908, 9.622, 10.307], [6.758, 0.56, 1.107]]}}, "structure_relaxed_by_dft": {"cubic_cell_side_angstrom": 10.785, "positions_angstrom": {"Ca": [[9.531, 7.278, 5.88], [4.611, 6.639, 9.796], [9.987, 1.679, 1.651], [7.87, 4.187, 1.062], [7.269, 1.701, 6.47], [3.075, 1.041, 7.111], [1.732, 1.826, 3.482], [1.236, 2.714, 9.365], [8.903, 10.541, 4.523], [6.771, 5.526, 4.992], [5.807, 2.529, 3.105], [3.056, 4.129, 0.771], [0.129, 5.642, 3.399], [5.575, 2.808, 9.522], [2.981, 7.835, 2.315], [0.93, 6.438, 8.353]], "N": [[9.997, 5.574, 1.221], [9.913, 2.933, 7.89], [9.176, 5.745, 7.927], [4.801, 4.728, 3.659], [0.876, 0.723, 8.076], [7.905, 8.944, 8.516], [8.375, 3.958, 5.778], [0.266, 4.97, 6.168], [7.496, 3.927, 9.217], [7.864, 1.285, 9.019]], "O": [[5.356, 8.626, 7.709], [5.629, 4.121, 1.144], [7.222, 8.77, 3.525], [8.667, 6.544, 3.866], [1.336, 9.434, 9.899], [10.577, 8.298, 7.593], [0.765, 8.142, 2.21], [6.122, 0.046, 2.51], [3.046, 10.67, 0.658], [6.465, 10.649, 5.203], [7.938, 6.199, 10.472], [7.927, 1.79, 4.239], [7.293, 7.55, 6.151], [2.346, 3.772, 4.69], [9.337, 0.626, 6.465], [6.554, 6.486, 8.424], [7.683, 1.796, 1.33], [10.051, 3.295, 3.491], [0.723, 2.161, 5.85], [0.056, 0.054, 2.987], [5.366, 1.081, 0.314], [9.724, 3.256, 10.554], [3.566, 10.043, 8.807], [4.861, 2.691, 7.236], [8.595, 7.89, 1.523], [4.031, 5.126, 6.146], [3.324, 2.258, 10.198], [2.365, 3.475, 7.306], [10.315, 8.799, 4.497], [10.045, 7.582, 10.03], [4.568, 9.249, 3.928], [4.052, 6.07, 1.325], [3.02, 7.459, 8.164], [4.176, 4.641, 8.874], [3.296, 9.491, 6.31], [7.483, 4.077, 3.272], [0.981, 3.474, 1.435], [3.591, 8.265, 0.083], [3.334, 0.796, 4.834], [0.456, 1.041, 10.711], [9.72, 10.071, 9.519], [3.576, 2.098, 2.054], [2.488, 6.253, 3.997], [6.468, 6.501, 2.386], [2.077, 9.451, 3.914], [7.38, 10.178, 0.124], [1.131, 4.874, 10.068]], "Si": [[6.81, 7.93, 7.612], [3.75, 8.785, 7.704], [3.759, 1.319, 0.663], [9.561, 4.418, 6.908], [8.035, 10.467, 9.421], [0.482, 10.768, 9.535], [5.256, 5.369, 2.162], [6.086, 9.883, 3.875], [3.96, 4.053, 7.396], [8.725, 2.776, 9.168], [8.585, 3.289, 4.207], [7.787, 7.397, 2.838], [9.251, 6.85, 0.463], [3.435, 5.083, 4.549], [9.574, 8.524, 8.778], [10.528, 1.483, 7.07], [7.851, 5.538, 8.931], [0.075, 4.404, 0.441], [0.512, 9.273, 3.316], [3.328, 9.985, 4.747], [1.319, 3.704, 5.988], [2.907, 9.544, 10.271], [6.726, 0.548, 1.063]]}}, "run_times": ["melt and quench on the learned potential PET-MAD-S 1.6 (with VASP's single points, to correct its pressure), 6 runs (94 to 106 atoms): 3,851 to 8,976 s each on 4 vCPUs (AMD EPYC, Intel Xeon).", "r²SCAN+rVV10 relaxation in VASP, 6 runs (94 to 106 atoms): 440 to 2,496 s each on 16 vCPUs (AMD EPYC).", "r²SCAN response to a field in VASP, 4 runs (96 to 106 atoms): 1,685 to 2,084 s each on 16 vCPUs (AMD EPYC).", "r²SCAN+rVV10 force constants in VASP, 4 runs (96 to 106 atoms): 563 to 932 s each on 16 vCPUs (AMD EPYC).", "r²SCAN+rVV10 elastic constants in VASP, 6 runs (94 to 106 atoms): 946 to 1,177 s each on 16 vCPUs (AMD EPYC).", "HSE06 levels in VASP, 4 runs (96 to 106 atoms): 185 to 229 s each on 16 vCPUs (AMD EPYC).", "r²SCAN optical spectrum in VASP, 4 runs (96 to 106 atoms): 679 to 924 s each on 16 vCPUs (AMD EPYC)."]}